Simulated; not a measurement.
{"material": "amorphous Nb₀.₇Al₀.₃O₂.₂ on GaP", "family": "amorphous insulators on silicon, germanium and other cubic channels", "design": {"channel": "GaP", "host": "Nb", "guest": "Al", "share": 0.3, "nitrogen": 0}, "what": "one cell of amorphous Nb₀.₇Al₀.₃O₂.₂", "formula": "Al9Nb21O66", "method": "Quenched from the melt with the learned potential PET-MAD, which also gave the vibrations, and relaxed with its cell in r²SCAN (our DFT code). The gap with vibrations is from one snapshot, so its difference from the gap at rest is noisy. A gap is at Γ. It passes over one filled level for every 20 anions, and up to as many empty ones that are spread over fewer than ten atoms. The number of empty levels that are passed over is 0 in r²SCAN, 0 in HSE06, and in dielectric-dependent PBE0 0 at rest and 3 in the snapshot. So those four gaps may not all end on the same level. With no empty level passed over in each, and the same filled ones, the gaps would be 3.63, 4.68, 5.67 and 5.22 eV. Our DFT code is version 0.2.0, and VASP is version 6.6.1, in our patched build r10. PET-MAD gives forces in two ways, as the gradient of its energy and by a quicker direct prediction, which needn't agree with it. This cell was quenched with the gradient, and the glasses in the method's own check against measurements with the direct forces. The optical permittivity is from r²SCAN in VASP.", "check_against_measurements": {"summary": "This method failed its check, against internal photoemission from one group on 12 channels and photoemission from seven groups on silicon. Between channels, a change in the insulator's conduction edge over the channel's valence edge was 0.68 eV off (root mean square), where 0.5 was allowed and predicting no change gives 0.70. A change of insulator was 0.69 eV off for electrons, against 0.64, and 0.87 for holes, against 0.92. Without silica, both were about twice as far off as predicting no change. Against internal photoemission, the conduction edges of insulators other than silica lay 0.5 eV too low on silicon, on average, and 0.5 eV too high on germanium. Barriers for holes were 0.7 eV too high on average, and Al₂O₃'s and HfO₂'s on silicon 0.9 to 2.3 eV too high. Nine of the alloy channels weren't compared, SiGe among them. The channel's gap, which the barrier for electrons subtracts, is unchecked, as are the density, the permittivity and the bonds.", "properties": {}}, "caveats": ["By our own rule, a cell is partly crystallised if its cations' strongest Bragg peak is over half a perfect crystal's. Glassy ones have 0.15 to 0.4 of it, and some lie between.", "The hybrid's gaps of these glasses can miss those of real films by about 2 eV either way. Silica's is 9.9 eV against a measured 8.9 (Afanas'ev and Stesmans, 2000)."], "quench_ps": 13.8, "partly_crystallised": false, "density_g_cm3": 3.598, "optical_permittivity_zz": 3.651, "gap_ev": {"r2scan": 3.633, "hse06": 4.681, "dielectric_dependent_pbe0": 5.667, "dielectric_dependent_pbe0_with_vibrations": 5.558}, "cations": {"Al": {"anions_around": 4.556, "median_bond_angstrom": 1.811}, "Nb": {"anions_around": 5.19, "median_bond_angstrom": 1.909}}, "largest_force_left_ev_angstrom": 0.023, "structure_from_learned_potential": {"lattice_angstrom": [[11.482, 0.0, 0.0], [0.0, 11.482, 0.0], [0.0, 0.0, 11.482]], "sites_fractional": [["Nb", 0.114, 0.6768, 0.0226], ["O", 0.2384, 0.8096, 0.3779], ["Nb", 0.0197, 0.8728, 0.8022], ["O", 0.4882, 0.4406, 0.9819], ["O", 0.4818, 0.8316, 0.4375], ["O", 0.3345, 0.0431, 0.3612], ["Nb", 0.8406, 0.0311, 0.5669], ["Al", 0.3737, 0.1486, 0.4611], ["Nb", 0.653, 0.0177, 0.9768], ["Nb", 0.3112, 0.3391, 0.7071], ["Nb", 0.7736, 0.8375, 0.2016], ["Nb", 0.9804, 0.699, 0.5272], ["Nb", 0.646, 0.4389, 0.9485], ["O", 0.6683, 0.2588, 0.6499], ["O", 0.0005, 0.3525, 0.5281], ["O", 0.4688, 0.2672, 0.7369], ["O", 0.1278, 0.3142, 0.2996], ["O", 0.2496, 0.5933, 0.0023], ["Al", 0.3267, 0.4558, 0.9917], ["O", 0.1633, 0.0848, 0.0048], ["O", 0.7699, 0.679, 0.7588], ["O", 0.6637, 0.8885, 0.8632], ["O", 0.6312, 0.1185, 0.849], ["O", 0.6386, 0.3107, 0.4013], ["O", 0.0932, 0.5878, 0.5003], ["O", 0.1138, 0.9816, 0.2604], ["Nb", 0.2863, 0.3365, 0.2614], ["O", 0.0381, 0.7886, 0.6508], ["O", 0.7733, 0.0991, 0.034], ["Nb", 0.2874, 0.0369, 0.7056], ["O", 0.97, 0.2388, 0.9069], ["O", 0.0584, 0.7282, 0.8744], ["O", 0.2002, 0.342, 0.996], ["O", 0.4824, 0.5012, 0.3927], ["O", 0.5144, 0.1266, 0.5207], ["Nb", 0.7211, 0.8282, 0.7265], ["O", 0.9767, 0.936, 0.957], ["O", 0.9977, 0.5844, 0.0885], ["O", 0.4382, 0.0233, 0.7433], ["O", 0.7389, 0.4842, 0.2768], ["Nb", 0.8611, 0.5083, 0.167], ["O", 0.2497, 0.4805, 0.3681], ["O", 0.5113, 0.0636, 0.0452], ["O", 0.3745, 0.2849, 0.3919], ["Al", 0.8622, 0.2322, 0.0258], ["O", 0.2829, 0.1477, 0.5862], ["O", 0.9769, 0.4976, 0.3103], ["Al", 0.6207, 0.1615, 0.4125], ["O", 0.6667, 0.6534, 0.4198], ["O", 0.67, 0.4787, 0.5736], ["Nb", 0.0478, 0.0035, 0.091], ["O", 0.6762, 0.8784, 0.0833], ["O", 0.7423, 0.5331, 0.0379], ["O", 0.8601, 0.6046, 0.567], ["O", 0.5586, 0.1036, 0.2858], ["O", 0.2384, 0.4034, 0.5739], ["O", 0.8857, 0.3596, 0.1176], ["Nb", 0.3392, 0.7867, 0.5004], ["O", 0.8131, 0.6879, 0.1935], ["O", 0.6485, 0.4712, 0.7836], ["O", 0.9683, 0.1358, 0.1116], ["O", 0.3413, 0.635, 0.5385], ["Nb", 0.0874, 0.4418, 0.4095], ["O", 0.3305, 0.1945, 0.1733], ["Nb", 0.967, 0.3106, 0.6803], ["Nb", 0.4324, 0.0707, 0.1898], ["O", 0.1425, 0.9753, 0.7799], ["O", 0.7919, 0.8474, 0.551], ["Al", 0.7706, 0.5396, 0.6822], ["O", 0.7273, 0.3051, 0.9675], ["O", 0.5921, 0.7836, 0.6348], ["Al", 0.355, 0.4833, 0.492], ["O", 0.876, 0.9243, 0.7391], ["Al", 0.2553, 0.933, 0.2902], ["Al", 0.996, 0.9224, 0.3414], ["O", 0.8738, 0.4298, 0.7277], ["O", 0.9107, 0.9289, 0.2097], ["Nb", 0.579, 0.1339, 0.6954], ["O", 0.1274, 0.816, 0.0966], ["O", 0.9665, 0.9974, 0.4706], ["O", 0.2643, 0.1797, 0.8093], ["O", 0.7558, 0.1013, 0.4533], ["O", 0.3373, 0.4334, 0.1488], ["O", 0.1143, 0.3149, 0.7507], ["Nb", 0.6363, 0.4705, 0.4073], ["O", 0.9714, 0.7794, 0.3859], ["O", 0.9071, 0.157, 0.6557], ["O", 0.3125, 0.4374, 0.8284], ["Nb", 0.6437, 0.7952, 0.4716], ["Nb", 0.1358, 0.2262, 0.915], ["Al", 0.5766, 0.3857, 0.6699], ["O", 0.6931, 0.8814, 0.3361], ["O", 0.288, 0.8923, 0.6155], ["O", 0.4413, 0.4282, 0.6117], ["O", 0.6839, 0.0079, 0.6529], ["O", 0.3536, 0.9301, 0.1745]]}, "structure_after_r2scan": {"lattice_angstrom": [[11.376, 0.004, -0.026], [0.004, 11.352, -0.103], [-0.026, -0.103, 11.615]], "sites_fractional": [["Nb", 0.1115, 0.6761, 0.0214], ["O", 0.2376, 0.8084, 0.3743], ["Nb", 0.0221, 0.8732, 0.803], ["O", 0.487, 0.4367, 0.9824], ["O", 0.481, 0.8346, 0.4451], ["O", 0.3356, 0.046, 0.3613], ["Nb", 0.8455, 0.0255, 0.5666], ["Al", 0.3732, 0.1534, 0.4619], ["Nb", 0.6492, 0.0175, 0.9767], ["Nb", 0.311, 0.3411, 0.7052], ["Nb", 0.7676, 0.8418, 0.2045], ["Nb", 0.9721, 0.7053, 0.5259], ["Nb", 0.6453, 0.4375, 0.9449], ["O", 0.6734, 0.2568, 0.6507], ["O", 1.0, 0.3527, 0.5251], ["O", 0.4729, 0.268, 0.7351], ["O", 0.1251, 0.3174, 0.297], ["O", 0.2498, 0.5949, 0.0022], ["Al", 0.3265, 0.4553, 0.9933], ["O", 0.1662, 0.0853, 0.0081], ["O", 0.7778, 0.6773, 0.7619], ["O", 0.6641, 0.8832, 0.8669], ["O", 0.6315, 0.1132, 0.8458], ["O", 0.64, 0.3074, 0.4022], ["O", 0.0901, 0.5955, 0.4971], ["O", 0.1151, 0.982, 0.2598], ["Nb", 0.2845, 0.342, 0.2631], ["O", 0.0364, 0.7916, 0.6508], ["O", 0.7723, 0.0986, 0.0319], ["Nb", 0.2868, 0.0399, 0.703], ["O", 0.9726, 0.2347, 0.9091], ["O", 0.0606, 0.7278, 0.8733], ["O", 0.2015, 0.3428, 0.9943], ["O", 0.4817, 0.499, 0.3927], ["O", 0.5157, 0.127, 0.5188], ["Nb", 0.7249, 0.826, 0.7306], ["O", 0.9784, 0.9364, 0.9569], ["O", 0.9947, 0.5849, 0.0876], ["O", 0.4394, 0.0217, 0.7361], ["O", 0.7334, 0.4841, 0.2747], ["Nb", 0.857, 0.5104, 0.1674], ["O", 0.247, 0.4854, 0.3695], ["O", 0.5072, 0.0694, 0.043], ["O", 0.3697, 0.2921, 0.3981], ["Al", 0.8632, 0.2315, 0.0244], ["O", 0.283, 0.1534, 0.5868], ["O", 0.9715, 0.5005, 0.3105], ["Al", 0.6242, 0.1571, 0.4131], ["O", 0.6659, 0.6536, 0.4229], ["O", 0.6699, 0.477, 0.5739], ["Nb", 0.0485, 0.0037, 0.0919], ["O", 0.6654, 0.8851, 0.091], ["O", 0.7396, 0.5324, 0.0366], ["O", 0.8598, 0.6004, 0.5665], ["O", 0.564, 0.0996, 0.2848], ["O", 0.2344, 0.407, 0.5754], ["O", 0.8823, 0.36, 0.1173], ["Nb", 0.335, 0.786, 0.4991], ["O", 0.8057, 0.6903, 0.1915], ["O", 0.6489, 0.4729, 0.7827], ["O", 0.9667, 0.1365, 0.1133], ["O", 0.3418, 0.6345, 0.538], ["Nb", 0.083, 0.4464, 0.4089], ["O", 0.3341, 0.1979, 0.179], ["Nb", 0.9701, 0.3096, 0.6751], ["Nb", 0.435, 0.0711, 0.1902], ["O", 0.1424, 0.981, 0.7821], ["O", 0.802, 0.8394, 0.5537], ["Al", 0.7723, 0.5376, 0.6818], ["O", 0.7285, 0.3034, 0.9613], ["O", 0.5975, 0.7776, 0.637], ["Al", 0.3539, 0.4788, 0.4916], ["O", 0.8756, 0.9264, 0.7435], ["Al", 0.2578, 0.9332, 0.2902], ["Al", 0.9975, 0.919, 0.3376], ["O", 0.8757, 0.4276, 0.7279], ["O", 0.9092, 0.9292, 0.2088], ["Nb", 0.5816, 0.132, 0.6937], ["O", 0.1257, 0.8171, 0.0958], ["O", 0.9709, 0.993, 0.4692], ["O", 0.2694, 0.1808, 0.8099], ["O", 0.7598, 0.0981, 0.4563], ["O", 0.3337, 0.4376, 0.1504], ["O", 0.1157, 0.3108, 0.7495], ["Nb", 0.6367, 0.469, 0.408], ["O", 0.9674, 0.7761, 0.3809], ["O", 0.913, 0.1528, 0.6558], ["O", 0.313, 0.4376, 0.8283], ["Nb", 0.6445, 0.7966, 0.4763], ["Nb", 0.1385, 0.2228, 0.9147], ["Al", 0.5778, 0.3843, 0.6688], ["O", 0.6962, 0.8838, 0.344], ["O", 0.2807, 0.8944, 0.612], ["O", 0.4405, 0.4267, 0.6113], ["O", 0.6846, 0.0015, 0.6475], ["O", 0.3563, 0.9282, 0.1755]]}, "run_times": ["r²SCAN and HSE06 on the channel's crystal in our DFT code (8 atoms): 15 s on 16 vCPUs (AMD EPYC).", "melt and quench of the insulator on the channel with PET-MAD, 10 runs (228 atoms): 553 to 1,357 s each on 16 vCPUs (AMD EPYC, Intel Xeon).", "r²SCAN relaxation of the stack in our DFT code, 10 runs (228 atoms): 189 to 453 s each on 16 vCPUs (AMD EPYC, Intel Xeon).", "melt, quench and vibrations of the glass with PET-MAD, on its energy's gradient, 6 runs (96 atoms): 3,819 to 3,945 s each on 4 vCPUs (AMD EPYC).", "r²SCAN relaxation of the glass in our DFT code, 6 runs (96 atoms): 129 to 460 s each on 16 vCPUs (AMD EPYC, Intel Xeon).", "levels of the glass in our DFT code, once with HSE06 and twice with dielectric-dependent PBE0, 6 runs (96 atoms): 182 to 456 s each on 16 vCPUs (AMD EPYC, Intel Xeon)."]}